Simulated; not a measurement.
{"formula": "LiTiO2", "space_group": "Fddd", "property": "band gap", "method": {"name": "HSE06, without phonons or spin–orbit coupling", "program": "dft", "known_error": "In our tests on seven magnetic oxides of Ti or V, HSE06's gap was 0.9 to 2.2 eV wider than the measured one."}, "notes": ["Those differ slightly, which adds to the error of any difference between the runs, and can by itself fail a check.", "Whether the gap is direct is judged in the zone of the magnetic cell, which is twice as large as the crystal's primitive cell and folds its bands.", "HSE06 can hold up moments and open a false gap in a compound that is really a metal, as many with one d electron or a mixed valence are.", "The remaining notes are on the crystal's structure and ground state.", "r²SCAN+U can choose the wrong magnetic order, or give one to a crystal that really has none.", "A U can give moments to a compound with one d electron that really has none, as it does the metal SrVO₃, and VO₂, whose ions really pair.", "With a U, an order of the d orbitals can distort a crystal far more than it really does."], "caution": "Some of these results are doubtful; see the notes after them.", "values": {"band_gap_eV": 1.17, "gap_type": "indirect", "least_direct_gap_eV": 1.21, "sizes_of_the_largest_moments_within_atomic_spheres_μB": {"Ti": 0.65}}, "structure": {"origin_choice": 2, "cell": {"a": 5.734, "b": 5.816, "c": 8.749}, "sites": [["Li", "8a", 0.125, 0.125, 0.125], ["Ti", "8b", 0.125, 0.125, 0.625], ["O", "16g", 0.125, 0.125, 0.3836]], "relaxed_in": "r²SCAN+U (U = 1.4 eV on Ti)", "starting_structure": "a calculated one from the Materials Project"}, "ground_state": {"method": "r²SCAN+U", "program": "dft", "energy_above_hull_meV_per_atom": 7, "band_gap_eV": 0.26, "magnetic_order": "antiferromagnetic"}, "notes_on_the_results": {"notes": ["HSE06's state is the lower of two that were found with the d or f orbitals filled differently, by 4 meV per atom.", "The remaining notes are on the crystal's structure and ground state.", "The crystal's relaxation began in space group I4_1/amd with 8 atoms in the primitive cell, and didn't keep that symmetry.", "The crystal lies 7 meV per atom above another structure of this formula, one from the Materials Project in space group C2/c."]}, "run_times": {"this_property": ["HSE06 single point with band energies (16 atoms, 48 k-points, bands at 7 k-points, spin-polarised): 29 s on 16 vCPUs (AMD EPYC).", "PBEsol+U single point, 2 runs (16 atoms, 20 k-points, spin-polarised): 5 to 8 s each on 4 vCPUs (AMD EPYC).", "PBEsol+U search for the lowest filling of the orbitals (16 atoms, 20 k-points, spin-polarised, light settings): 85 s on 4 vCPUs (AMD EPYC).", "HSE06 single point with band energies, 2 runs (16 atoms, 48 k-points, spin-polarised): 3.7 min (bands at 7 k-points) and 3.8 min (bands at 8 k-points) on 16 vCPUs (AMD EPYC).", "Together these used 2.2 vCPU-hours."]}}